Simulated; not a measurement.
{"formula": "PbSeO4", "space_group": "I4_1/a", "property": "refractive index and optical absorption", "method": {"name": "r²SCAN by independent particles, moved to HSE06's gap, without excitons, local fields, phonons or spin–orbit coupling", "program": "our DFT code", "known_error": "In our tests on 54 crystals with direct gaps over 1.2 eV, it missed the refractive index measured below the gap by 3% on average, while Abbe numbers were about a quarter too high, and absorption near the edge was often only half the measured."}, "notes": ["If p, d or f levels of Pb form a band edge, spin–orbit coupling mixes them, which can brighten a weak or forbidden transition, though not one that parity forbids.", "The onsets share the error of HSE06's gap. In our tests on 56 compounds of Tl, Pb or Bi, HSE06 without spin–orbit coupling missed the measured gap by 0.5 eV on average, and was usually too wide.", "Coordinates of k are in the reciprocal axes of the conventional cell.", "The remaining notes are on the crystal's structure and ground state.", "The gap in r²SCAN is typically 20 to 30% too narrow, by our tests.", "With spin–orbit coupling a gap in r²SCAN is usually too narrow, so it needn't be nearer the real one than the gap without."], "caution": "Some of these results are doubtful; see the notes after them.", "values": {"refractive_index_at_long_wavelengths": 2.01, "electronic_permittivity": 4.05, "refractive_index_at_589_nm": 2.06, "refractive_index_at_589_nm_by_polarisation": {"across c": 2.07, "along c": 2.05}, "birefringence_at_long_wavelengths": 0.013, "birefringence_at_589_nm": 0.012, "abbe_number": 29, "onset_of_direct_absorption_at_1_per_μm_eV": 4.67, "onset_above_band_gap_eV": 0.21, "onset_of_direct_absorption_at_10_per_μm_eV": 4.87, "direct_absorption_at_589_nm_per_μm": 0, "efficiency_of_an_ideal_solar_cell_0.5_μm_thick_by_direct_absorption_percent": 0.0}, "measured": ["Measured on PbSeO4 (orthorhombic): refractive index 1.98 (at 589 nm, greatest principal value).", "Measured on PbSeO4 (orthorhombic): refractive index 1.96 (at 589 nm, least principal value).", "Measured on PbSeO4 (kerstenite): refractive index 1.97 (at 589 nm, middle principal value).", "Measured on PbSeO4 (P21/c): refractive index 1.96 (at 589 nm, least principal value)."], "structure": {"origin_choice": 2, "cell": {"a": 5.271, "c": 12.4}, "sites": [["Pb", "4a", 0, 0.25, 0.125], ["Se", "4b", 0, 0.25, 0.625], ["O", "16f", 0.1173, 0.0168, 0.6987]], "relaxed_in": "r²SCAN", "starting_structure": "a calculated one from the Open Quantum Materials Database"}, "ground_state": {"method": "r²SCAN", "program": "our DFT code", "energy_above_hull_meV_per_atom": 11, "magnetic_order": "none"}, "repeats": [{"of": "an absorption spectrum", "report": ["Optical spectrum by independent particles, in VASP with r²SCAN, on the structure that r²SCAN relaxed in our DFT code, without excitons, local fields, phonons or spin–orbit coupling. It takes from our DFT code what the highest bands add to ε₁. VASP's own direct gap at our DFT code's k-point is 3.73 eV, against 3.73 in our DFT code. VASP's spectrum is moved to the first run's gaps in HSE06, which weren't repeated here. VASP's usual k-meshes left some of the spectrum's values unsettled, so they are all from a denser run.", "It gives: Kane energy of the transition across the least direct gap, 0.89 eV; photon energy at which absorption reaches 1 per μm, 4.69 eV; height of the onset of absorption above the band gap, 0.24 eV; absorption coefficient at 589 nm, 0.00 per μm; spread of the onset of absorption between polarisations, 0.04 eV; refractive index at 589 nm, 2.07; birefringence at 589 nm, 0.012; electronic permittivity by independent particles, 4.07; Abbe number, 29.3; long-wave birefringence by independent particles, 0.014; limiting solar efficiency of a film 500 nm thick, 0.0%."]}], "notes_on_the_results": {"notes": ["Every transition is moved up by 0.94 eV, which makes the least direct gap 4.67 eV, as in HSE06. The band gap in HSE06 is 4.46 eV, and without phonons nothing is absorbed between the two.", "The transition across r²SCAN's least direct gap, at a point near k = (0.51, 0.07, 0.02), is weak: its Kane energy 2|p|²/m is 0.90 eV, as a mean over polarisations (0.00 across c and 2.7 along c). The first transition at that point whose mean Kane energy is 1 eV or more lies 0.17 eV higher.", "The polarisations' onsets lie close together: their spread, from where one reaches 1 per μm to where all do, is 0.02 eV.", "Up to 12 eV, the mean ε₂, smoothed by 0.1 eV, has peaks of 4.9 at 6.5 eV, 4.7 at 7.8 eV and 4.1 at 10.6 eV.", "Spin–orbit coupling, which is left out, narrows the least direct gap by 0.30 eV, and may move the onsets by as much.", "The remaining notes are on the crystal's structure and ground state.", "The crystal lies 11 meV per atom above another structure of this formula, a measured one (COD 9014223) in space group P2_1/c."]}, "run_times": {"this_property": ["Our DFT code, HSE06 single point with band energies (12 atoms, 32 k-points, bands at 4 k-points): 10 s on 16 vCPUs (AMD EPYC).", "Our DFT code, r²SCAN single point with independent-particle optics (12 atoms, 128 k-points, 92 bands, k·p interpolation between the k-points): 43 s on 4 vCPUs (Intel Xeon).", "Our DFT code, r²SCAN single point with independent-particle optics (12 atoms, 128 k-points, 1 k-point for the optics, 22 empty bands): 16 s on 4 vCPUs (Intel Xeon).", "Together these used 6.6 vCPU-minutes."]}}